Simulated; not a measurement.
{"formula": "SrCoN", "space_group": "P4_2/mmc", "property": "magnetic ground state among collinear orders", "method": {"name": "r²SCAN", "program": "dft", "known_error": "On metals of V to Ni other than oxides and halides in our tests, it told rightly whether a magnet has a net moment or is an antiferromagnet in 82 of 96, made strong magnets' net moments 14% too large on average, and gave moments to 13 of 22 that have no magnetic order. Its competing phases and elements may have used one too. Put on one zero, their energies agreed within 0.13 meV per atom in nine of ten, but about one magnetic run in fifty ended in another state."}, "notes": ["The moments are spins alone, and a site's is that within a sphere whose radius is about 0.4 of its atom's shortest bond.", "Plain r²SCAN's moments in the antiferromagnetic metals that we tested were about right where the measured ones are large, but 1 to 2 μB too high where those are about 2 μB or less. Plain r²SCAN also gives moments, small or large, to many metals that have no magnetic order."], "caution": "Some of these results are doubtful; see the notes after them.", "values": {"magnetic_order": "antiferromagnetic", "kind_of_order_is_decided_in_this_method": true, "net_moment_μB_per_formula_unit": 0.0, "site_moments_μB": {"Co": [1.43, -1.43]}, "list_of_orders": [{"order": "the ground state's order (spins opposed in all of the bridged Co–Co pairs at 3.61 Å and all of the Co–Co pairs at 3.89 Å)", "energy_meV_per_magnetic_atom": -316}, {"order": "spins opposed in all of the bridged Co–Co pairs at 3.61 Å and none of the Co–Co pairs at 3.89 Å", "energy_meV_per_magnetic_atom": -291}, {"order": "spins opposed in half of the bridged Co–Co pairs at 3.61 Å and all of the Co–Co pairs at 3.89 Å", "energy_meV_per_magnetic_atom": -80}, {"order": "parallel spins", "energy_meV_per_magnetic_atom": 0}]}, "structure": {"cell": {"a": 3.611, "c": 7.771}, "sites": [["Sr", "2e", 0, 0, 0.25], ["Co", "2b", 0.5, 0.5, 0], ["N", "2c", 0, 0.5, 0]], "relaxed_in": "r²SCAN", "starting_structure": "a calculated one, made by putting other elements into a structure from the Materials Project or the Crystallography Open Database and relaxing it with the learned potential PET-OMat"}, "ground_state": {"method": "r²SCAN", "program": "dft", "energy_above_hull_meV_per_atom": 10}, "notes_on_the_results": {"notes": ["By their coarse meshes of k-points, the list's energies can be several meV off.", "The crystal lies 10 meV per atom above another structure of this formula, one from our own calculations in space group P4/mmm.", "Spins are opposed in all of the Co–Co pairs at 3.61 Å and in all at 3.89 Å. The spins form alternating (112) layers, 2.1 Å apart. The pairs that N bridges at over 140° are Co–N–Co at 3.61 Å (180°), all opposed.", "This is the lowest state found from 21 collinear starts. The list's distances and energies, per Co, are from rougher runs with fewer k-points, on one structure close to the final one. With the two compared states relaxed and with the full k-points, this state lies 303 meV per Co below parallel spins. The list leaves out further states, from −79 up.", "The ground state's bands, in r²SCAN, touch or overlap only slightly, and that functional can close a real gap."]}}